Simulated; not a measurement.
{"formula": "La8Sn3Te4S", "space_group": "R-3m", "property": "Mössbauer parameters", "of": {"nucleus": "119Sn"}, "method": {"name": "r²SCAN+rVV10", "program": "dft", "known_error": "In our tests its isomer shifts missed 27 measured ones by 0.12 mm/s on average, and its splittings were typically a quarter off, and too large for tin(II)."}, "notes": ["The parameters are for atoms at rest. Velocities are for the γ ray of 23.87 keV. The splitting has the sign of eQVzz, for the excited level's tabulated quadrupole moment Q of −132 mb (Stone, IAEA, INDC(NDS)-0833, 2021).", "The isomer shift is against CaSnO₃ or SnO₂, from the density at the nucleus by a straight line that is fitted to the measured shifts of 27 sites. How well it ranks similar crystals hasn't been tested.", "Spin–orbit coupling is left out, which can move the gradients at and beside Sn and Te. In our tests it moved some heavy elements' by next to nothing, and Bi's in Bi₂Se₃ by over half."], "values": {"sites": {"Sn": {"isomer_shift_mm_per_s": 1.98, "quadrupole_splitting_mm_per_s": -0.11, "Vzz_1e21_V_per_m2": 1.32, "asymmetry": 0.18, "Vzz_axis": "at 62° to its shortest bond (to La)"}}}, "structure": {"cell": {"a": 9.103, "c": 22.468}, "sites": [["La", "6c", 0, 0, 0.2471], ["La", "18h", 0.1694, 0.8306, 0.0888], ["Sn", "9d", 0.5, 0, 0.5], ["Te", "3a", 0, 0, 0], ["Te", "9e", 0.5, 0, 0], ["S", "3b", 0, 0, 0.5]], "relaxed_in": "r²SCAN+rVV10", "starting_structure": "a guess, made by putting other elements into a known structure and scaling its cell"}, "ground_state": {"method": "r²SCAN+rVV10", "program": "dft", "energy_above_hull_meV_per_atom": 28, "magnetic_order": "none"}, "notes_on_the_results": {"notes": ["At Sn, a coarser mesh of k-points changes the quadrupole splitting by 0.02 mm/s.", "By Löwdin's projections, Sn's valence shell holds 1.38 s and 3.23 p electrons, of which the p orbital along the axis of Vzz holds 1.09 electrons, and the two across it 1.07 each on average. These counts move charge from anions to cations, so they compare only between sites with like neighbours, and to about 0.03 electron. In our tests an imbalance of under 0.2 electron followed the gradient poorly. In a few test crystals an s electron was worth about +3.6 mm/s of shift, and a p electron −0.4."]}, "run_times": {"this_property": ["r²SCAN+rVV10 single point with electric field gradients, 2 runs (16 atoms): 13 s (7×7×7 k-mesh) and 22 s (6×6×6 k-mesh) on 16 vCPUs.", "r²SCAN+rVV10 single point (16 atoms, 432 k-points): 54 s on 16 vCPUs (Intel Xeon).", "Together these used 24 vCPU-minutes."]}}